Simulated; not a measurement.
{"formula": "MnNiSi", "space_group": "P2_1/m", "property": "relaxed structure and formation energy", "method": {"name": "r²SCAN", "program": "dft", "known_error": "On magnetic metals in our tests, it missed measured formation enthalpies by 0.08 eV per atom and volumes by 2% on average. Its competing phases and elements may have used any of our builds. Put on one zero, their energies agreed within 0.13 meV per atom in nine of ten, but about one magnetic run in fifty ended in another state."}, "notes": ["A learned potential took the relaxation's first steps, and DFT finished it. No distortion of lower symmetry was looked for, except any that an order of spins or orbitals brings, so the crystal may be unstable against one.", "The hull is built from a list of measured and predicted phases of these elements, in the same method. Most of those were relaxed by a learned potential and then loosely by DFT, which in a few left the potential's cell as it was.", "In our tests the cohesive energies of 22 transition metals missed by 0.4 eV per atom on average, and a compound carries its elements' errors in proportion.", "The states at the Fermi level are averaged over about 0.1 eV.", "A label such as Mn1 counts that element's sites, in the structure's order.", "The formation energy is relative to antiferromagnetic δ-Mn (lower in r²SCAN than its usual form), ferromagnetic fcc Ni and diamond Si.", "r²SCAN can give a metal moments that are too large, or that the real one lacks, and can choose the wrong order.", "r²SCAN's large moments on Mn made several metals' volumes over 5% too large in our tests."], "caution": "Some of these results are doubtful; see the notes after them.", "structure": {"cell": {"a": 5.984, "b": 3.533, "c": 10.259, "beta": 90.54}, "sites": [["Mn", "2e", 0.0206, 0.25, 0.2103], ["Mn", "2e", 0.5305, 0.25, 0.1166], ["Mn", "2e", 0.648, 0.25, 0.4214], ["Ni", "2e", 0.0072, 0.25, 0.5912], ["Ni", "2e", 0.1439, 0.25, 0.9587], ["Ni", "2e", 0.6376, 0.25, 0.7056], ["Si", "2e", 0.239, 0.25, 0.4167], ["Si", "2e", 0.2705, 0.25, 0.75], ["Si", "2e", 0.7617, 0.25, 0.9148]], "relaxed_in": "r²SCAN", "before_relaxation": {"source": "a calculated one from the Alexandria database", "space_group": "P2_1/m", "cell": {"a": 5.986, "b": 3.528, "c": 10.275, "beta": 90.58}, "sites": [["Mn", "2e", 0.0254, 0.25, 0.2118], ["Mn", "2e", 0.5346, 0.25, 0.1159], ["Mn", "2e", 0.6493, 0.25, 0.4196], ["Ni", "2e", 0.0054, 0.25, 0.5908], ["Ni", "2e", 0.1421, 0.25, 0.9594], ["Ni", "2e", 0.6336, 0.25, 0.7044], ["Si", "2e", 0.2442, 0.25, 0.4187], ["Si", "2e", 0.267, 0.25, 0.7509], ["Si", "2e", 0.7564, 0.25, 0.9136]]}}, "values": {"formation_energy_eV_per_atom": -0.527, "energy_above_hull_meV_per_atom": 0, "cohesive_energy_eV_per_atom": 4.71, "band_gap_eV": 0.0, "states_at_fermi_level_per_eV_per_atom": 0.25, "unenhanced_sommerfeld_coefficient_mJ_per_K2_per_mol_of_atoms": 0.6, "density_g_per_cm3": 6.51, "volume_Å3_per_atom": 12.05, "magnetic_order": "ferromagnetic", "kind_of_order_is_decided_in_this_method": true, "net_moment_μB_per_formula_unit": 3.15, "dimensions_of_bonding": 3, "is_polar": false, "nearest_neighbours_Å": {"Ni–Si": 2.25, "Mn–Si": 2.45}, "neighbours": {"Mn1": "5 Si (1 at 2.48, 2 at 2.52 and 2 at 2.55 Å), 7 Ni at 2.66 to 2.83 Å and 3 Mn (1 at 3.08, 1 at 3.12 and 1 at 3.21 Å)", "Mn2": "5 Si (3 at 2.50 and 2 at 2.53 Å), 5 Ni (2 at 2.74, 2 at 2.75 and 1 at 2.81 Å) and 3 Mn (2 at 2.99 and 1 at 3.08 Å)", "Mn3": "5 Si (1 at 2.45, 2 at 2.51 and 2 at 2.54 Å), 6 Ni at 2.72 to 2.92 Å and 2 Mn at 2.99 Å", "Ni1": "4 Si (1 at 2.26, 1 at 2.27 and 2 at 2.30 Å), 3 Ni (1 at 2.51 and 2 at 2.57 Å) and 5 Mn (2 at 2.70, 2 at 2.72 and 1 at 2.75 Å) [distorted cuboctahedron]", "Ni2": "4 Si (2 at 2.26, 1 at 2.28 and 1 at 2.33 Å), 2 Ni at 2.61 Å and 6 Mn at 2.66 to 2.81 Å [distorted cuboctahedron]", "Ni3": "4 Si (1 at 2.25, 1 at 2.26 and 2 at 2.29 Å), 1 Ni at 2.51 Å and 7 Mn at 2.74 to 2.92 Å", "Si1": "5 Ni (1 at 2.27, 2 at 2.29 and 2 at 2.30 Å) and 4 Mn (1 at 2.45, 1 at 2.48 and 2 at 2.51 Å)", "Si2": "3 Ni (1 at 2.25, 1 at 2.26 and 1 at 2.28 Å) and 6 Mn (2 at 2.52, 2 at 2.53 and 2 at 2.54 Å)", "Si3": "4 Ni (3 at 2.26 and 1 at 2.33 Å) and 5 Mn (3 at 2.50 and 2 at 2.55 Å)"}, "shortest_distances_of_other_pairs_Å": {"Si–Si": 3.38}, "lowest_mixture_of_other_formulas": [{"formula": "Mn6Ni16Si7", "space_group": "Fm-3m", "share_of_atoms": 0.46, "formation_energy_eV_per_atom": -0.518, "structure_is_from": "the Materials Project"}, {"formula": "Mn5Si3", "space_group": "P6_3/mcm", "share_of_atoms": 0.381, "formation_energy_eV_per_atom": -0.378, "structure_is_from": "the Materials Project"}, {"formula": "NiSi", "space_group": "Pnma", "share_of_atoms": 0.159, "formation_energy_eV_per_atom": -0.475, "structure_is_from": "the Materials Project"}], "energy_above_that_mixture_meV_per_atom": -70}, "measured": ["Measured on MnNiSi (Pnma): net moment 0.873 μB/atom.", "Measured on MnNiSi (orthorhombic Co2P type, Pnma): saturation moment per atom 0.837 μB (powder, Faraday method).", "Measured on MnNiSi (Pnma): saturation moment per atom 0.773 μB (300 K, at 20 kOe)."], "notes_on_the_results": {"notes": ["Another structure of this formula, one from the Materials Project in space group Pnma, lies 1 meV per atom below the crystal, which counts as a tie, and has nearly the same volume.", "Its electrons could fill whole bands, but these overlap the next by at least 0.94 eV."]}, "run_times": {"relaxation_and_ground_state": ["The learned potential PET-OMat, first guess at the structure, which DFT may not use (18 atoms): 11 s on 4 vCPUs (Intel Xeon).", "r²SCAN single point (18 atoms, 48 k-points, spin-polarised): 26 s on 4 vCPUs (Intel Xeon).", "r²SCAN single point, 41 runs (spin-polarised): from 9 s (18 atoms, 150 k-points, light settings) to 74 s (36 atoms, 84 k-points, light settings) on 16 vCPUs, summing to 25 min.", "r²SCAN relaxation, 2 runs (spin-polarised, 6 steps): 39 s (18 atoms, 180 k-points) and 95 s (36 atoms, 90 k-points) on 16 vCPUs (Intel Xeon).", "r²SCAN single point with band energies (18 atoms, 440 k-points, bands at 306 k-points, spin-polarised): 1.9 min on 16 vCPUs (Intel Xeon).", "Together these used 7.9 vCPU-hours."]}}